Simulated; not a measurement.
{"formula": "Na2U2O7", "space_group": "C2/m", "property": "lattice thermal conductivity", "of": {"temperature_K": 300}, "method": {"name": "harmonic phonons by finite displacements in r²SCAN", "program": "Our DFT code for the forces and phonopy 4.13 for the interpolation, with our own scripts for the force constants and sums", "known_error": "In our tests of r²SCAN, 11 of 136 crystals with a measured structure had an imaginary mode, and in 7 crystals whose lowest mode was at 20i to 73i cm⁻¹, VASP's lay within 9 cm⁻¹ of it."}, "notes": ["Wavevectors q are in the reciprocal axes of the conventional cell.", "The vibrations are calculated without spin–orbit coupling, which can shift them with such heavy atoms.", "The remaining notes are on the crystal's structure and ground state.", "Where empty 5f levels set the gap, that in r²SCAN can be far narrower than a hybrid functional's, and we haven't tested it against measurement.", "With spin–orbit coupling a gap in r²SCAN is usually too narrow, so it needn't be nearer the real one than the gap without."], "caution": "Some of these results are doubtful; see the notes after them.", "structure": {"cell": {"a": 12.806, "b": 7.805, "c": 6.902, "beta": 111.62}, "sites": [["Na", "2a", 0, 0, 0], ["Na", "2b", 0, 0.5, 0], ["Na", "4h", 0, 0.2455, 0.5], ["U", "4e", 0.25, 0.25, 0], ["U", "4i", 0.2593, 0, 0.5426], ["O", "4i", 0.1053, 0, 0.4488], ["O", "4i", 0.289, 0, 0.8986], ["O", "4i", 0.4148, 0, 0.6321], ["O", "8j", 0.0953, 0.2099, 0.89], ["O", "8j", 0.2431, 0.2958, 0.6811]], "relaxed_in": "r²SCAN", "starting_structure": "a calculated one from the Materials Project"}, "values": {"conductivity_W_per_m_K": null}, "ground_state": {"method": "r²SCAN", "program": "our DFT code", "energy_above_hull_meV_per_atom": 0, "magnetic_order": "none"}, "notes_on_the_results": {"notes": ["No conductivity was calculated, since the Boltzmann equation needs every phonon to be real.", "There are imaginary modes at 5 of the 6 wavevectors that were calculated. The lowest calculated mode is 28i cm⁻¹ at q = (1, 0, 1/2). It has 85% of its kinetic energy on Na and 15% on O, and moves the atoms mostly along b. Na moves furthest. So the crystal would distort at 0 K, unless zero-point motion prevents it. Heat can make such a structure stable, which harmonic phonons can't show."]}, "run_times": {"this_property": ["Our DFT code, r²SCAN single point, 176 runs: from 12 s (22 atoms, 96 k-points) to 56 s (44 atoms, 48 k-points) on 16 vCPUs (AMD EPYC), summing to 1.8 h.", "Our DFT code, r²SCAN DFPT permittivity and Born charges with their ground state (22 atoms, 60 k-points, 72-point k-mesh for the field's response in a reduced basis): 8.8 min on 4 vCPUs (AMD EPYC 9R45).", "phonopy, phonon spectrum and thermal properties from given force constants (22 atoms): 19 s on 4 vCPUs (Intel Xeon).", "phonopy, phonon density of states from given force constants (22 atoms): 6 s on 4 vCPUs (Intel Xeon).", "Together these used 30 vCPU-hours."]}}